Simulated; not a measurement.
{"formula": "Sc3Pt3Al8", "space_group": "C2/m", "property": "relaxed structure and formation energy", "method": {"name": "r²SCAN", "program": "dft", "known_error": "On alloys and other crystals with few anions or none in our tests, it missed measured formation enthalpies by 0.05 eV per atom and volumes by 1.5% on average. Its competing phases and elements may have used any of our builds. Put on one zero, their energies agreed within 0.13 meV per atom in nine of ten, but about one magnetic run in fifty ended in another state."}, "notes": ["A learned potential took the relaxation's first steps, and DFT finished it. No distortion of lower symmetry was looked for, except any that an order of spins or orbitals brings, so the crystal may be unstable against one.", "The values with spin–orbit coupling rest on a further run, with no atom moved. All the others leave it out.", "The hull is built from a list of measured and predicted phases of these elements, in the same method. Most of those were relaxed by a learned potential and then loosely by DFT, which in a few left the potential's cell as it was.", "In our tests the cohesive energies of 22 transition metals missed by 0.4 eV per atom on average, and a compound carries its elements' errors in proportion.", "The states at the Fermi level are averaged over about 0.1 eV.", "A label such as Sc1 counts that element's sites, in the structure's order.", "The formation energy is relative to hcp Sc (ferromagnetic in r²SCAN, unlike the real metal; the moments lower that metal by about 40 meV per Sc atom), fcc Pt and fcc Al.", "Our list of phases has no other structure of this formula, so none was compared."], "structure": {"cell": {"a": 14.98, "b": 4.252, "c": 9.404, "beta": 127.99}, "sites": [["Sc", "2a", 0, 0, 0], ["Sc", "4i", 0.2808, 0, 0.284], ["Pt", "2c", 0, 0, 0.5], ["Pt", "4i", 0.364, 0, 0.0031], ["Al", "4i", 0.1456, 0, 0.4359], ["Al", "4i", 0.1548, 0, 0.8701], ["Al", "4i", 0.3615, 0, 0.7372], ["Al", "4i", 0.4967, 0, 0.341]], "relaxed_in": "r²SCAN", "before_relaxation": {"source": "a calculated one from the Alexandria database", "space_group": "C2/m", "cell": {"a": 15.033, "b": 4.256, "c": 9.513, "beta": 128.15}, "sites": [["Sc", "2a", 0, 0, 0], ["Sc", "4i", 0.2813, 0, 0.2826], ["Pt", "2c", 0, 0, 0.5], ["Pt", "4i", 0.3651, 0, 0.004], ["Al", "4i", 0.1471, 0, 0.4375], ["Al", "4i", 0.1541, 0, 0.8688], ["Al", "4i", 0.3621, 0, 0.739], ["Al", "4i", 0.4978, 0, 0.3418]]}}, "values": {"formation_energy_eV_per_atom": -0.875, "energy_above_hull_meV_per_atom": 71, "cohesive_energy_eV_per_atom": 5.01, "band_gap_eV": 0.0, "states_at_fermi_level_per_eV_per_atom": 0.34, "unenhanced_sommerfeld_coefficient_mJ_per_K2_per_mol_of_atoms": 0.79, "density_g_per_cm3": 6.58, "volume_Å3_per_atom": 16.86, "magnetic_order": "none", "formation_energy_with_spin_orbit_eV_per_atom": -0.869, "band_gap_with_spin_orbit_eV": 0.0, "states_at_fermi_level_with_spin_orbit_per_eV_per_atom": 0.34, "dimensions_of_bonding": 3, "is_polar": false, "nearest_neighbours_Å": {"Pt–Al": 2.48, "Sc–Al": 2.93}, "neighbours": {"Sc1": "8 Al (4 at 2.94, 2 at 3.22 and 2 at 3.25 Å), 4 Pt at 2.96 Å and 2 Sc at 3.32 Å", "Sc2": "10 Al at 2.93 to 3.11 Å, 4 Pt (2 at 3.05 and 2 at 3.35 Å) and 1 Sc at 3.32 Å", "Pt1": "8 Al (4 at 2.58, 2 at 2.60 and 2 at 2.75 Å) and 4 Sc at 3.35 Å", "Pt2": "5 Al at 2.48 to 2.56 Å and 4 Sc (2 at 2.96 and 2 at 3.05 Å)", "Al1": "1 Pt at 2.60 Å, 5 Al (2 at 2.64, 1 at 2.68 and 2 at 2.80 Å) and 4 Sc (2 at 3.02, 1 at 3.11 and 1 at 3.25 Å)", "Al2": "4 Pt (2 at 2.54, 1 at 2.56 and 1 at 2.75 Å), 4 Al (2 at 2.84 and 2 at 3.17 Å) and 4 Sc (2 at 3.04, 1 at 3.11 and 1 at 3.22 Å)", "Al3": "1 Pt at 2.48 Å, 4 Al (3 at 2.64 and 1 at 2.68 Å) and 4 Sc (2 at 2.93 and 2 at 2.94 Å)", "Al4": "3 Pt (1 at 2.50 and 2 at 2.58 Å), 6 Al at 2.64 to 2.93 Å and 2 Sc at 2.93 and 3.01 Å"}, "shortest_distances_of_other_pairs_Å": {"Pt–Pt": 3.99}, "lowest_mixture_of_other_formulas": [{"formula": "ScPtAl2", "space_group": "Cmcm", "share_of_atoms": 0.536, "formation_energy_eV_per_atom": -1.048, "structure_is_by_analogy": true}, {"formula": "Sc4Pt9Al24", "space_group": "P-1", "share_of_atoms": 0.33, "formation_energy_eV_per_atom": -0.949, "structure_is_by_analogy": true}, {"formula": "ScAl2", "space_group": "Fd-3m", "share_of_atoms": 0.134, "formation_energy_eV_per_atom": -0.53, "structure_is_from": "the Materials Project"}], "energy_above_that_mixture_meV_per_atom": 71}, "notes_on_the_results": {"notes": ["No lower state came from starting with parallel or opposed spins."]}, "run_times": {"relaxation_and_ground_state": ["The learned potential PET-MAD, first guess at the structure, which DFT may not use (14 atoms): 9 s on 4 vCPUs (AMD EPYC).", "r²SCAN single point, 4 runs (14 atoms): from 9 s (160 k-points, light settings) to 15 s (40 k-points, spin-polarised) on 4 vCPUs, summing to 50 s.", "r²SCAN single point, 10 runs: from 6 s (14 atoms, 135 k-points, spin-polarised, light settings) to 22 s (28 atoms, 90 k-points, spin-polarised, light settings) on 16 vCPUs (AMD EPYC), summing to 2.1 min.", "r²SCAN relaxation (14 atoms, 160 k-points, 6 steps): 16 s on 16 vCPUs (AMD EPYC).", "r²SCAN single point with band energies (14 atoms, 225 k-points, bands at 309 k-points): 16 s on 16 vCPUs (AMD EPYC).", "r²SCAN single point with density of states (14 atoms, 81 k-points, 648-point k-mesh for the density of states): 7 s on 16 vCPUs (AMD EPYC).", "r²SCAN+SOC single point with density of states (14 atoms, 81 k-points, 648-point k-mesh for the density of states): 39 s on 16 vCPUs (AMD EPYC).", "Together these used 58 vCPU-minutes."]}}